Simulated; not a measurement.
{"fragment": "MoH2(cyclo[CCHCHCHCH])Cp", "formula": "MoC10H11", "abbreviations": {"Cp": "cyclopentadienyl, C5H5"}, "face": "Mo₃Si(110)", "about": "Part of a network of reactions for the thermal atomic layer deposition of Mo3Si on itself. The slab was cut from the crystal at rev-vdW-DF2's lattice (a = 4.891 Å), and is 6.7 Å thick, with its lowest 44% of atoms held and Si outermost. In rev-vdW-DF2 it had the lowest surface energy of 15 endings of 5 low-index faces that aren't polar, each in its smallest cell, at chemical potentials midway between those of the film's equilibria with its two neighbouring solids. In rev-vdW-DF2's tests of this slab with Cl, CO and an adatom, a finer k-mesh than the energies' moved an energy of adsorption by up to 0.008 eV (0.5%), a wider cell (where the site was the same) by 0.005 eV (0.3%), and more held layers by 0.05 eV (3.1%), where the percentages are of those energies' mean size.", "method": "Plane-wave PAW DFT. rev-vdW-DF2 made the structures and vibrations, from starts that learned potentials proposed, and r²SCAN+rVV10, optB88-vdW and RPBE are single points on those structures. optB88-vdW is close kin to rev-vdW-DF2, so their agreement shows little, and RPBE has no dispersion, so it binds large fragments too weakly. A star marks what is adsorbed. Each fragment is alone in its cell on a clean face, where a film that grows is crowded and rough. Energies are electronic, with no zero-point energy unless they say so. The slab is Mo72Si36, with its lowest 48 atoms held, in a cell of 2.03 nm² by 25 Å, with a dipole correction. Its k-mesh is 2×2 shifted for structures and 2×2 shifted for energies, which are extrapolated from a Gaussian smearing of 0.2 eV. Each energy had a search for lower electronic states. rev-vdW-DF2's also tested for a magnet, and the other methods have spin only where it found one. Free molecules and solids were relaxed in rev-vdW-DF2 too, in cells and meshes of their own, and each method has one cutoff for them and the slab. Atoms count as bonded within 1.22 times the sum of their covalent radii plus 0.1 Å, and hollows of different stacking aren't told apart. Wavenumbers are with the slab held still, so by the reduced mass the stretch of a bond to one of its atoms is too low, by up to about half where that atom is much the lighter.", "search": "The learned potential PET-MAD relaxed 112 starts, which were made by docking it at random sites. It then tried 96 changes to the lowest. Another learned potential relaxed 144 more starts. DFT relaxed 4 of the proposed structures.", "known_errors": ["Against 9 binding energies of H, O and small molecules on Ru, Rh and Ir, derived from measurements, the mean absolute error was 0.33 eV (29% of the mean size) in rev-vdW-DF2, 0.49 (43%) in r²SCAN+rVV10, 0.33 (29%) in optB88-vdW and 0.29 (25%) in RPBE. In rev-vdW-DF2, all of them were too strong. RPBE's error is mostly that of NH₃ and two alkanes, which it binds too weakly or not at all. In rev-vdW-DF2, 7 differences between them of over 0.2 eV (0.61 on average) were 25% off, and 100% had the right sign. So rev-vdW-DF2 missed our pass mark (0.2 eV and 25%, with differences under 50% off and 85% right in sign). Trends between faces are barely tested. No measured case had a halogen, a precursor or a large ligand, or was on Mo or a compound.", "In all 26 whole reactions that were checked against tabulated enthalpies (of metal halides, carbonyls and RuO₄), all four methods put the way from the gaseous precursor to the film too far uphill, by a mean 1.6 to 1.9 eV a molecule (47% to 57% of the mean size). Their spread doesn't show this error, and how it's shared among the steps is unknown.", "A random 75 early fragments were searched again, about three times as hard and from another seed. In rev-vdW-DF2 that found a state over 0.1 eV lower (3% of a mean formation energy) in 6 of them, by at most 0.8 eV. The larger ones among them had had about 50 to 65 starts on PET-MAD, where later ones have 112."], "first_starts_that_became_something_else_on_PET-MAD": {"MoHCp2*": 8, "MoH2([CH]1[CH][CH][C]([CH]2[CH][CH][CH][CH]2)[CH]1)*": 8, "MoH(cyclo[CCHCHCHCH])(Cp)* + H*": 4, "MoH2(Cp)* + cyclo[CCHCHCHCH]*": 3}, "formation_energy_eV": {"reaction": "Mo(solid) + 10 CH4(g) → MoH2(cyclo[CCHCHCHCH])(Cp)* + 14.5 H2(g)", "rev-vdW-DF2": 9.36, "r²SCAN+rVV10": 10.68, "optB88-vdW": 9.32, "RPBE": 12.32, "range": "3.00 eV, 29% of their mean size (1.36 eV without RPBE)", "signs": "agree"}, "in_rev-vdW-DF2": {"bonded": "Mo to 2 Mo and 2 Si; C to 1 Si; C to 1 Mo; H to 1 Mo (×2)", "bonds_to_the_slab_Å": {"Mo1–Si(s)": [2.64, 2.75], "Mo1–Mo(s)": [2.71, 2.95], "C12–Si(s)": [1.93], "C19–Mo(s)": [2.55], "H21–Mo(s)": [1.93], "H22–Mo(s)": [1.89]}, "own_bonds_Å": {"Mo1–C2": 2.37, "Mo1–C4": 2.31, "C2–C4": 1.42, "Mo1–C6": 2.28, "C4–C6": 1.44, "Mo1–C8": 2.32, "C6–C8": 1.44, "Mo1–C10": 2.36, "C2–C10": 1.42, "C8–C10": 1.43, "Mo1–C12": 2.26, "C12–C13": 1.44, "C13–C15": 1.4, "C15–C17": 1.41, "C12–C19": 1.49, "C17–C19": 1.41, "Mo1–H21": 1.78, "Mo1–H22": 1.82}, "bader_charge_e": -0.85, "bader_charges_e": {"Mo1": 1.05, "C2": -0.09, "C4": -0.12, "C6": -0.14, "C8": -0.14, "C10": -0.11, "C12": -0.78, "C13": -0.05, "C15": -0.05, "C17": -0.04, "C19": -0.2}, "work_function_eV": {"clean": 4.7, "with_it": 4.21}, "d_band_centre_of_the_bonded_atoms_when_clean_eV": -0.28, "largest_move_of_a_slab_atom_Å": 0.13, "poses_and_their_eV_above_it_on_the_structures_mesh": [["Mo to 2 Mo and 2 Si; C to 1 Si; C to 1 Mo; H to 1 Mo (×2)", 0.0], ["Mo to 2 Mo and 2 Si; C to 1 Mo (×2); C to 1 Si; H to 1 Mo; H to 1 Si", 0.27], ["Mo to 2 Mo and 2 Si; C to 1 Mo (×2); C to 1 Si; H to 1 Mo (×2)", 0.31], ["Mo to 2 Mo and 2 Si; C to 1 Mo (×2); C to 1 Si; C to 1 Mo and 1 Si; H to 1 Mo; H to 1 Si", 0.38]], "structure_Å": "Mo1 0.00 0.00 1.77; C2 0.02 -0.33 4.11; H3 -0.23 -1.29 4.54; C4 -0.91 0.70 3.78; H5 -1.98 0.68 3.95; C6 -0.17 1.78 3.18; H7 -0.58 2.72 2.84; C8 1.22 1.40 3.16; H9 2.05 2.02 2.83; C10 1.32 0.09 3.72; H11 2.23 -0.49 3.83; C12 -0.83 -2.10 1.91; C13 -2.12 -2.42 2.45; H14 -2.96 -1.73 2.48; C15 -2.16 -3.77 2.82; H16 -3.02 -4.29 3.24; C17 -0.91 -4.35 2.52; H18 -0.63 -5.38 2.72; C19 -0.07 -3.38 1.93; H20 1.02 -3.43 1.94; H21 -1.69 0.35 1.32; H22 1.37 -1.10 1.30; Mo(s) -1.26 0.73 -0.52; Mo(s) 1.52 -0.94 -0.58; Si(s) -1.11 -1.81 0.02; Si(s) 1.24 1.56 0.03; Mo(s) 0.36 -3.94 -0.52"}, "run_times": ["a search for a fragment's poses with the learned potential PET-MAD (130 atoms): 2,216 s on 16 vCPUs (Intel Xeon).", "relaxations with a learned potential, and not DFT (130 atoms): 36 s on one shared H100.", "rev-vdW-DF2 relaxation of a slab, 5 runs (108 to 130 atoms): 55 to 2,500 s each on 16 vCPUs (AMD EPYC, Intel Xeon).", "rev-vdW-DF2 single point on a slab, with a search for lower electronic states, 3 runs (108 to 130 atoms): 33 to 947 s each on 16 vCPUs (AMD EPYC, Intel Xeon).", "r²SCAN+rVV10 single point on a slab, with a search for lower electronic states, 2 runs (108 to 130 atoms): 122 to 274 s each on 16 vCPUs (AMD EPYC).", "optB88-vdW single point on a slab, with a search for lower electronic states, 2 runs (108 to 130 atoms): 48 to 82 s each on 16 vCPUs (AMD EPYC, Intel Xeon).", "RPBE single point on a slab, with a search for lower electronic states, 2 runs (108 to 130 atoms): 31 to 61 s each on 16 vCPUs (AMD EPYC).", "rev-vdW-DF2 force constants of an adsorbate by finite differences in the DFT code, 4 runs (130 atoms): 975 to 3,997 s each on 16 vCPUs (AMD EPYC, Intel Xeon)."]}